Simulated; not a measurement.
{"stack_from_the_bottom_up": "NiAl(110) | 4 atomic planes of Ta(110) | NiAl(110)", "subject": "The electrical resistance and the adhesion of a thin crystalline layer between two conductors, as at the floor of a via in a chip's wiring.", "series": ["Conductors on both sides of 4 atomic planes of Ta(110) (what changes is the conductor, and with it the match of the lattices)", "NiAl(110) | 4 atomic planes of Ta(110) | another conductor (what changes is that conductor, and with it the match of the lattices)", "Liners between two crystals of NiAl(110) (what changes is the liner, which is one sheet, a film of about 1 nm, or a few such films)"], "method": {"structure": "Plane-wave PAW r²SCAN in our DFT code, at 0 K, with a smooth cutoff centred on 480 eV and no spin–orbit coupling. The slab has 104 atoms and 46 Å², with vacuum beyond it and a dipole correction. Its crystals share one plane lattice, at which each bulk was relaxed along the normal. Each lead's outer planes keep that bulk's spacing, and the upper ones move as one block. The rest was relaxed with 16 k-points in the plane and 0.2 eV of Gaussian smearing, without spin.", "search": "The learned potentials PET-MAD-XS and PET-MAD proposed forms, in 450 relaxations and short anneals. Those varied each crystal's translation and twin, and the number of each lead's atoms at its face (by whole formula units), which come from or go to its bulk. 2 of 2 independent searches ended within 0.01 J/m² of PET-MAD's lowest. r²SCAN relaxed 3 forms, and the lowest that kept both leads' crystals whole is given. The faces, their terminations and orientation, and the repeat were chosen, and not searched. The interfaces were kept sharp, so mixing and reaction weren't tried.", "resistance": "Landauer transmission at zero bias between two semi-infinite perfect crystals, from plane-wave PAW DFT in our DFT code, in r²SCAN, PBEsol and LAK (the meta-GGA of Lebeda, Aschebrock and Kümmel), all on one structure. The junction's potential comes from a slab of 184 atoms, with about 15 Å or more of each crystal, k-points that span 38 Å or more, a Gaussian smearing of 0.1 eV and no search for lower electronic states. Each crystal's potential comes from a bulk run of its own. The plane waves fade out smoothly around 480 eV in r²SCAN, 360 eV in PBEsol and 570 eV in LAK. The conductance per area, G, is averaged over the electrons' energies at 300 K, with the atoms at rest, and is summed over 98 inequivalent k-points in r²SCAN, on a fixed mesh of 16×12. With G₁ and G₂ the perfect crystals' ballistic conductances, the specific resistance is 1/G − (1/G₁ + 1/G₂)/2, a formula that takes the arriving electrons' directions to be randomised. 1 fΩ m² is 10⁻¹⁵ Ω m².", "adhesion": "The work of adhesion parts two materials. A bare lead is left with a perfect, pure face, for which any atoms come from or go to its bulk, and a film stays on its other side. The stack has the same layers from both ends, so only its upper side was parted. Each half keeps the stack's plane lattice, and was shaken and relaxed by r²SCAN, with no search for reconstructions. The energies are single points with 36 k-points and 0.15 eV of smearing, extrapolated to none, each with a search for lower electronic states, which tries other magnetic orders in r²SCAN only. PBEsol and RPBE use r²SCAN's structures, scaled evenly to their own mean volume of the two leads."}, "checks_and_errors": {"resistance": "This method missed its lab check. On sharp joins of 27 pairs of elemental metals, the main method differed from the resistances measured in cold, mostly sputtered multilayers by a factor of 1.8 on average, with 16 too high, and several off by over threefold. A magnet counted by a quarter of the sum of its two spins' resistances. Without the 4 pairs that mix most in those samples the mean factor was 1.6. Where two pairs' measurements differ by over 75%, it ordered them rightly 83% of the time. Through a layer of h-BN it was many orders of magnitude under the one measurement, whose transferred sheet may not have been in clean contact. We found no usable measurement for a conducting liner, a residue or a compound's join. As a second code, SIESTA with TBtrans repeated 88 of our smaller junctions in PBEsol, on the same structures and by the same formula. Of those, 53 had a liner or residue, and 81 were drawn at random. It gave no result on 2 more. It hadn't finished 2 more. Our DFT code's whole resistance differed from SIESTA's by a median 1.9%, and by at most 17%.", "adhesion": "Works of adhesion missed our lab check, on 12 similar pairs, nearly all with Cu. Clean cells at 0 K differed from the measurements, most of which were made hot, by 99% of their size on average (10 too high).", "our_tests_of_these_stacks": "In 12 stacks, longer leads with refined k-points moved the resistance by under 4%, but by 9% through graphene. In eight, denser k-points moved the work by under 1%. Relaxing 4 Å more of each lead moved the work by up to 3%, and the resistance by up to 4% in six joins and by 5, 9 and 21% through three crystalline films. In 11 such stacks drawn at random, a search of twice the effort from another seed found a form over 0.01 J/m² lower once, by 0.08 J/m². The match matters more: Mo(001) | TiN(001) | Mo(001) had about three times the resistance and twice the adhesion with Mo[100] along TiN[110], atom for atom, as with their cube axes aligned, at 8:9 cells. ", "limits": "The film has no vacancies or grain boundaries, and its atoms are at rest, so it lacks a real film's own resistivity, and its resistance needn't rise with its thickness. A real liner is often amorphous, off its formula or oxidised. A small repeat has no widely spaced misfit dislocations, and fixes the crystals' orientation and strain."}, "layers_in_r²SCAN": {"lower NiAl": {"crystal": "CsCl type", "surface_cells": 4, "principal_strains_in_the_plane_percent": [0.0, 0.0], "strain_along_the_normal_percent": 0.0}, "Ta": {"crystal": "bcc", "surface_cells": 6, "principal_strains_in_the_plane_percent": [0.0, 0.0], "height_from_its_lowest_atom_to_its_highest_A": 7.07, "mean_and_largest_distance_of_an_atom_from_its_crystal's_site_A": [0.14, 0.34], "least_angle_between_its_closest_rows_and_those_of_the_crystal_below_deg": 16}, "upper NiAl": {"crystal": "CsCl type", "surface_cells": 4, "principal_strains_in_the_plane_percent": [0.0, 0.0], "strain_along_the_normal_percent": 0.0, "least_angle_between_its_closest_rows_and_those_of_the_crystal_below_deg": 16}, "atoms_added_to_the_lower_and_the_upper_lead's_perfect_face": [0, 0]}, "resistance": {"by_method": {"r²SCAN": {"specific_resistance_fOhm_m2": 1.96, "conductance_per_fOhm_m2": 0.341, "perfect_crystal's_ballistic_conductance_per_fOhm_m2": 1.03, "percent_of_channels_reflected": 66.8, "change_in_the_resistance_on_every_other_k_point_percent": 0.5}, "PBEsol": {"specific_resistance_fOhm_m2": 1.85, "conductance_per_fOhm_m2": 0.3538, "perfect_crystal's_ballistic_conductance_per_fOhm_m2": 1.03, "percent_of_channels_reflected": 65.6, "change_in_the_resistance_on_every_other_k_point_percent": 4.1}, "LAK": {"specific_resistance_fOhm_m2": 2.12, "conductance_per_fOhm_m2": 0.3235, "perfect_crystal's_ballistic_conductance_per_fOhm_m2": 1.03, "percent_of_channels_reflected": 68.5, "change_in_the_resistance_on_every_other_k_point_percent": 0.1}}, "range_across_methods_as_percent_of_their_mean": 13.3, "what_it_adds_to_a_via_of_10_by_10_nm_in_r²SCAN_ohm": 19.6}, "adhesion": {"Ta | upper NiAl": {"work_of_adhesion_J_m2": {"r²SCAN": 3.85, "PBEsol": 3.89, "RPBE": 3.24}, "work_functions_of_the_parted_faces_in_r²SCAN_eV": {"lower half": 4.82, "upper half": 4.84}}}, "with_copper_for_comparison": {"Cu(111) | 4 atomic planes of Ta(110) | Cu(111)": {"specific_resistance_fOhm_m2": {"r²SCAN": 1.41, "PBEsol": 1.27, "LAK": 1.63}, "work_of_adhesion_J_m2": {"r²SCAN": 3.49, "PBEsol": 3.61, "RPBE": 2.76}}}, "bonds_and_charges_in_r²SCAN": {"lower NiAl | Ta": {"spacing_of_the_two_first_layers_A": 2.31, "their_ranges_of_heights_A": [0.07, 0.06], "pairs_of_the_two_materials": {"Al-Ta": {"shortest_A": 2.77, "within_3.19_A": {"per_nm2": 25.9, "mean_A": 2.9}}, "Ni-Ta": {"shortest_A": 2.67, "within_3.3_A": {"per_nm2": 17.3, "mean_A": 2.68}}}, "atoms_at_the_interface": {"lower NiAl": {"Al": {"atoms": 4, "mean_bader_charge_e": 1.56}, "Ni": {"atoms": 4, "mean_bader_charge_e": -1.74}}, "Ta": {"Ta": {"atoms": 6, "mean_bader_charge_e": 0.11}}}}, "Ta | upper NiAl": {"spacing_of_the_two_first_layers_A": 2.31, "their_ranges_of_heights_A": [0.06, 0.07], "pairs_of_the_two_materials": {"Ta-Al": {"shortest_A": 2.77, "within_3.19_A": {"per_nm2": 25.9, "mean_A": 2.9}}, "Ta-Ni": {"shortest_A": 2.67, "within_3.3_A": {"per_nm2": 17.3, "mean_A": 2.68}}}, "atoms_at_the_interface": {"Ta": {"Ta": {"atoms": 6, "mean_bader_charge_e": 0.11}}, "upper NiAl": {"Ni": {"atoms": 4, "mean_bader_charge_e": -1.74}, "Al": {"atoms": 4, "mean_bader_charge_e": 1.56}}}}, "the leads' deeper relaxed planes": {"lower NiAl": {"Al": {"atoms": 8, "mean_bader_charge_e": 1.92}, "Ni": {"atoms": 8, "mean_bader_charge_e": -1.96}}, "upper NiAl": {"Ni": {"atoms": 8, "mean_bader_charge_e": -1.96}, "Al": {"atoms": 8, "mean_bader_charge_e": 1.92}}}, "net_bader_charge_e_per_nm2": {"lower NiAl": -2.1, "Ta": 4.3, "upper NiAl": -2.1}}, "structure": {"about": "The relaxed slab. Its first 16 atoms and its next 16 are perfect crystal, which the lower and the upper lead continue.", "cell_A": [[5.7264, 0.0, 0.0], [0.0, 8.0983, 0.0], [0.0, 0.0, 41.0]], "atoms_A": [["Al", 1.432, 2.025, 8.525], ["Al", 1.432, 6.074, 8.525], ["Al", 4.295, 2.025, 8.525], ["Al", 4.295, 6.074, 8.525], ["Ni", 0.0, 0.0, 8.525], ["Ni", 0.0, 4.049, 8.525], ["Ni", 2.863, 0.0, 8.525], ["Ni", 2.863, 4.049, 8.525], ["Al", 1.432, 0.0, 6.5], ["Al", 1.432, 4.049, 6.5], ["Al", 4.295, 0.0, 6.5], ["Al", 4.295, 4.049, 6.5], ["Ni", 0.0, 6.074, 6.5], ["Ni", 0.0, 2.025, 6.5], ["Ni", 2.863, 6.074, 6.5], ["Ni", 2.863, 2.025, 6.5], ["Ni", -0.001, 4.06, 32.286], ["Ni", -0.001, 0.011, 32.286], ["Ni", 2.862, 4.06, 32.286], ["Ni", 2.862, 0.011, 32.286], ["Al", 1.431, 6.085, 32.286], ["Al", 1.431, 2.035, 32.286], ["Al", 4.294, 6.085, 32.286], ["Al", 4.294, 2.035, 32.286], ["Ni", -0.001, 6.085, 34.311], ["Ni", -0.001, 2.035, 34.311], ["Ni", 2.862, 6.085, 34.311], ["Ni", 2.862, 2.035, 34.311], ["Al", 1.431, 0.011, 34.311], ["Al", 1.431, 4.06, 34.311], ["Al", 4.294, 0.011, 34.311], ["Al", 4.294, 4.06, 34.311], ["Al", 1.468, 0.039, 14.582], ["Al", 1.395, 4.021, 14.583], ["Al", 4.332, 0.039, 14.582], ["Al", 4.258, 4.021, 14.583], ["Ni", 0.0, 6.079, 14.65], ["Ni", 0.0, 2.03, 14.621], ["Ni", 2.864, 6.079, 14.65], ["Ni", 2.863, 2.03, 14.621], ["Al", 1.432, 6.077, 12.592], ["Al", 1.432, 2.028, 12.572], ["Al", 4.295, 6.077, 12.592], ["Al", 4.295, 2.028, 12.572], ["Ni", 5.717, 4.076, 12.57], ["Ni", 0.009, 8.08, 12.569], ["Ni", 2.854, 4.076, 12.57], ["Ni", 2.872, 8.08, 12.569], ["Al", 1.429, 4.05, 10.548], ["Al", 1.434, 0.002, 10.548], ["Al", 4.292, 4.05, 10.548], ["Al", 4.297, 0.002, 10.548], ["Ni", 0.0, 2.026, 10.538], ["Ni", 0.0, 6.076, 10.543], ["Ni", 2.863, 2.026, 10.538], ["Ni", 2.863, 6.076, 10.543], ["Ta", 0.145, 7.505, 16.936], ["Ta", 3.008, 7.505, 16.936], ["Ta", 5.582, 4.658, 16.936], ["Ta", 2.718, 4.658, 16.936], ["Ta", 4.295, 2.032, 16.872], ["Ta", 1.432, 2.032, 16.872], ["Ta", 5.231, 0.704, 19.272], ["Ta", 2.368, 0.704, 19.272], ["Ta", 4.295, 6.081, 19.212], ["Ta", 1.431, 6.081, 19.212], ["Ta", 3.357, 3.36, 19.272], ["Ta", 0.494, 3.359, 19.272], ["Ta", 4.294, 2.033, 21.6], ["Ta", 1.431, 2.032, 21.6], ["Ta", 3.358, 7.409, 21.54], ["Ta", 0.494, 7.409, 21.54], ["Ta", 2.368, 4.754, 21.54], ["Ta", 5.231, 4.754, 21.54], ["Ta", 3.007, 3.455, 23.876], ["Ta", 0.144, 3.455, 23.876], ["Ta", 2.718, 0.609, 23.876], ["Ta", 5.581, 0.609, 23.876], ["Ta", 1.431, 6.081, 23.94], ["Ta", 4.294, 6.081, 23.94], ["Ni", -0.001, 6.083, 26.191], ["Ni", -0.001, 2.033, 26.161], ["Ni", 2.862, 6.083, 26.191], ["Ni", 2.863, 2.033, 26.161], ["Al", 1.394, 8.073, 26.229], ["Al", 1.467, 4.092, 26.229], ["Al", 4.257, 8.073, 26.229], ["Al", 4.331, 4.092, 26.229], ["Ni", 5.716, 0.032, 28.242], ["Ni", 0.008, 4.036, 28.242], ["Ni", 2.853, 0.032, 28.242], ["Ni", 2.872, 4.036, 28.242], ["Al", 1.431, 2.034, 28.22], ["Al", 1.431, 6.083, 28.24], ["Al", 4.294, 2.034, 28.22], ["Al", 4.294, 6.083, 28.24], ["Ni", -0.001, 2.035, 30.268], ["Ni", -0.001, 6.084, 30.273], ["Ni", 2.862, 2.035, 30.268], ["Ni", 2.862, 6.084, 30.273], ["Al", 1.433, 4.06, 30.263], ["Al", 1.428, 0.01, 30.263], ["Al", 4.296, 4.06, 30.263], ["Al", 4.292, 0.01, 30.263]]}, "run_times": ["r²SCAN relaxation of a bulk crystal, in our DFT code (2 atoms): 6 s on 8 vCPUs (AMD EPYC).", "r²SCAN relaxation of a bulk crystal, in our DFT code (1 atoms): 12 s on 16 vCPUs (AMD EPYC).", "r²SCAN relaxation of the bulk crystals on their common plane lattice, in our DFT code (2 atoms): 80 s on 16 vCPUs (AMD EPYC).", "search for the stack's forms with the learned potentials PET-MAD-XS and PET-MAD, 2 runs (104 atoms): 356 to 488 s each on 16 vCPUs (AMD EPYC, Intel Xeon).", "r²SCAN relaxation of the stack, in our DFT code, 3 runs (104 atoms): 15 to 20 s each on one H200.", "r²SCAN single point, in our DFT code, 3 runs (40 to 104 atoms): 31 to 62 s each on one H200.", "r²SCAN relaxation of one of the parted halves, in our DFT code, 2 runs (40 to 64 atoms): 12 to 14 s each on one H200.", "PBEsol relaxation of a bulk crystal, in our DFT code (2 atoms): 8 s on 8 vCPUs (AMD EPYC).", "PBEsol single point, in our DFT code, 3 runs (40 to 104 atoms): 19 to 32 s each on one H200.", "RPBE relaxation of a bulk crystal, in our DFT code (2 atoms): 11 s on 8 vCPUs (AMD EPYC).", "RPBE single point, in our DFT code, 3 runs (40 to 104 atoms): 14 to 32 s each on one H200.", "r²SCAN transmission in our DFT code (184 atoms): 68 s on one H200.", "PBEsol transmission in our DFT code (184 atoms): 50 s on one H200.", "LAK transmission in our DFT code (184 atoms): 90 s on one H200."]}